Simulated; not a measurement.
{"material": "amorphous SiO₂/largely crystalline HfO₂ with an oxide layer of 50% La and 50% Pr", "family": "dipole layers between amorphous silica and largely crystalline hafnia", "design": {"dopant": "Pr", "codopant": "La", "share": 50}, "added_cations_1e14_per_cm2": {"La": 3.63, "Pr": 3.63}, "method": "Learned potentials made this structure. NEP89 quenched the two films, and PET-MAD relaxed them, and then, with every mass set to 25 u, melted the middle of the stack at 5000 K, held it at 3200 K for 4.5 ps, cooled it to 1400 K in 9 ps and then to 100 K, and relaxed it. r²SCAN in our DFT code at 500 eV (PAW, Γ point, dipole correction) then relaxed it for up to 12 steps, towards 0.12 eV/Å. Atoms tagged 0 stayed where the potentials put them, and those tagged 2 moved as one body. The undoped stacks' and crystalline oxides' values were calculated beforehand in our DFT code, with the same PAW files. A threshold shift is the vacuum step of a blank, which is the same stack with a layer of HfO₂, less this stack's. The learned potential is poor for open 4f shells, so it melted La in place of Pr, and only the DFT relaxation tells the two apart. There Pr is trivalent, with its 4f electrons held in the core, so their levels are left out of the gap.", "check_against_measurements": "This method missed its check: for six elements, differences between mean shifts were 0.32 V off, where 0.25 was allowed and predicting no change gives 0.44. That supports a large change's direction, and not its size. The other quantities are unchecked. No measured shift was compared for Pr.", "limits": "There is no silicon channel, gate metal or fixed charge, and the layer was put at the interface by hand. The potentials have no explicit long-range electrostatics. PET-MAD's energies favour large dipoles more than r²SCAN's do, so it probably exaggerates differences between layers. The slab's free faces can set its gap. The melt's height is fixed by an assumed volume for each oxide, which the added thickness mostly repeats.", "note": "This is one small glass. Its step scatters from glass to glass by 0.6 to 1.2 V, depending on the layer, so only the mean of many is a prediction. A state's shares are as our DFT code divides it among the atoms, and another division would give other shares.", "caution": "Some of these results are doubtful; see the notes after them.", "zero_of_the_shifts": "The blank only adds HfO₂ to HfO₂, which should shift nothing, yet its vacuum step lies 0.26 ± 0.05 V from that of the stack with no layer, for an unknown cause. So the zero of these shifts is unsure by about that much, and those from the blank were mostly more negative than the measured ones.", "threshold_shift_of_all_cells_V": {"mean": -0.665, "standard_error": 0.074, "cells": 126, "mean_from_the_stack_with_no_layer": -0.4}, "r2SCAN": {"vacuum_step_hafnia_less_silica_eV": -0.543, "slab_gap_eV": 3.62, "highest_filled_state_shares": {"O": 0.95, "Si": 0.0, "Hf": 0.05, "La": 0.0, "Pr": 0.0}, "lowest_empty_state_shares": {"O": 0.5, "Si": 0.03, "Hf": 0.31, "La": 0.02, "Pr": 0.14}, "threshold_shift_V": -1.279, "largest_force_left_eV_per_angstrom": 0.102, "dopants": {"La": {"effective_coordination_number": 5.97, "oxygen_bond_angstrom": 2.473, "share_of_its_oxygens_on_Si": 0.41, "share_of_its_oxygens_on_Hf": 0.45}, "Pr": {"effective_coordination_number": 5.17, "oxygen_bond_angstrom": 2.423, "share_of_its_oxygens_on_Si": 0.47, "share_of_its_oxygens_on_Hf": 0.53}}, "Si_O_Si_bridges": 40, "oxygens_on_one_Si": 16, "O_O_bonds": 0}, "structure_from_the_learned_potentials": {"cell_angstrom": [10.5, 10.5, 29.0], "elements": "O O Si O O O O O O Si Si Si Si O O Si O Si O O O Si Si O O Si O O Si O O O O Si O Si Si O O Si O O O O O O O O Si O O O Si O O O O Si Si Si Si O Si Si O O O O O Si O O Hf O O Hf O Hf Hf O O O Hf Hf O O Hf O Hf O Hf O O O Hf O Hf O O O O O Hf O O O O O O O O O O O O O O O O Hf O O Hf Hf O O O Hf O O Hf Hf O O O Hf O O Hf Hf O Hf Hf Hf O O La O Pr O O Pr O La La Pr O O O O Pr O O La", "tags": "11001001010010001110111011101010100111100110100101100101011000010011101021212121212121112222221211111221222211121111211111121122221122221221212211111111111111111111", "positions_angstrom": [[2.652, 10.485, 13.398], [4.302, 8.473, 9.655], [0.344, 5.976, 5.975], [9.718, 9.804, 5.163], [1.276, 8.598, 14.441], [4.152, 6.838, 7.662], [7.251, 0.693, 5.048], [6.606, 4.477, 11.015], [0.529, 8.757, 7.282], [9.955, 8.798, 11.222], [0.458, 9.596, 8.654], [3.5, 6.407, 6.235], [2.915, 3.967, 13.817], [6.832, 5.11, 6.525], [0.654, 3.058, 7.706], [5.507, 4.121, 6.393], [6.867, 10.449, 9.55], [8.976, 6.707, 12.779], [3.958, 4.154, 10.086], [6.113, 8.684, 7.667], [2.915, 2.166, 8.689], [4.324, 2.887, 9.13], [7.412, 5.702, 10.43], [4.323, 5.068, 5.778], [8.747, 5.762, 11.438], [1.858, 7.739, 10.573], [1.533, 4.316, 14.575], [5.189, 3.599, 7.901], [1.259, 2.091, 8.842], [5.562, 2.706, 5.521], [5.59, 9.934, 11.775], [8.28, 10.356, 7.251], [0.692, 1.328, 14.752], [6.818, 10.139, 7.934], [4.544, 0.043, 5.131], [1.696, 9.254, 13.041], [8.11, 6.853, 15.451], [4.365, 4.552, 14.192], [9.699, 9.418, 9.743], [5.759, 1.071, 5.685], [3.595, 9.379, 7.282], [2.448, 6.271, 10.258], [5.123, 1.79, 10.069], [9.48, 6.137, 6.904], [0.306, 7.431, 10.939], [8.721, 3.647, 7.255], [3.735, 7.748, 5.273], [1.731, 8.933, 9.487], [0.486, 8.895, 5.648], [0.384, 9.749, 12.166], [7.939, 5.585, 8.917], [1.92, 6.02, 6.452], [4.563, 8.34, 8.086], [2.915, 0.691, 15.952], [1.916, 9.595, 5.203], [0.774, 2.574, 10.294], [0.292, 7.362, 5.078], [3.461, 5.275, 11.092], [2.279, 1.129, 14.519], [8.717, 0.44, 5.78], [3.476, 9.358, 5.653], [0.119, 4.393, 5.496], [10.071, 3.192, 6.49], [6.134, 0.727, 10.819], [9.642, 1.796, 5.778], [0.574, 0.648, 8.278], [4.487, 6.245, 11.85], [2.59, 8.329, 11.95], [6.971, 1.475, 11.994], [8.234, 5.179, 7.392], [8.756, 8.292, 12.219], [5.866, 0.78, 7.281], [6.682, 5.911, 22.426], [8.701, 2.916, 17.945], [4.934, 7.024, 22.135], [6.679, 6.789, 18.486], [6.681, 4.538, 23.898], [4.815, 4.353, 19.82], [1.435, 3.247, 23.526], [5.615, 8.489, 18.512], [3.184, 4.538, 23.896], [6.748, 0.099, 20.187], [8.434, 8.498, 23.522], [2.967, 1.965, 17.661], [1.436, 9.753, 21.939], [8.248, 8.09, 18.665], [8.32, 4.138, 19.743], [10.272, 5.779, 20.321], [3.182, 5.911, 22.423], [3.183, 9.788, 23.898], [10.184, 0.664, 22.422], [10.183, 4.541, 23.898], [3.184, 2.097, 23.952], [6.684, 7.347, 23.951], [1.577, 9.682, 19.782], [1.435, 4.502, 21.942], [10.052, 6.911, 18.592], [10.186, 0.511, 20.325], [6.51, 3.217, 19.518], [5.81, 10.271, 15.605], [8.341, 1.205, 15.405], [8.432, 4.502, 21.943], [8.434, 3.247, 23.525], [9.349, 5.94, 15.953], [10.184, 2.099, 23.95], [3.183, 7.347, 23.948], [4.934, 1.776, 22.135], [10.184, 7.35, 23.95], [8.404, 5.587, 18.428], [3.134, 0.457, 20.39], [10.256, 3.263, 20.004], [8.432, 9.752, 21.938], [3.142, 8.819, 18.973], [8.906, 0.276, 18.081], [5.158, 5.41, 18.137], [10.426, 8.488, 19.845], [8.433, 7.027, 22.134], [4.612, 0.703, 18.159], [6.588, 5.77, 20.29], [5.17, 8.027, 11.277], [3.166, 5.599, 20.33], [3.132, 3.218, 19.346], [10.258, 1.79, 18.666], [6.683, 0.662, 22.425], [1.063, 2.807, 17.462], [0.445, 8.075, 17.15], [10.183, 9.79, 23.891], [1.435, 8.498, 23.522], [4.933, 9.749, 21.941], [1.435, 1.779, 22.135], [8.6, 9.718, 19.778], [1.47, 4.568, 19.734], [4.934, 4.5, 21.94], [6.684, 2.097, 23.951], [6.684, 9.788, 23.897], [4.934, 8.495, 23.524], [3.065, 2.366, 13.819], [8.433, 1.778, 22.134], [3.183, 0.662, 22.426], [5.052, 4.991, 16.104], [1.433, 7.027, 22.133], [4.806, 9.944, 19.734], [10.182, 5.913, 22.426], [4.934, 3.246, 23.524], [10.384, 6.252, 13.338], [1.081, 5.612, 18.086], [10.226, 9.938, 16.118], [6.754, 7.185, 10.594], [7.27, 10.239, 14.026], [6.717, 6.612, 16.323], [9.047, 3.493, 13.373], [4.164, 8.98, 16.619], [2.586, 4.497, 12.256], [0.12, 4.105, 11.92], [1.319, 6.496, 15.617], [9.71, 3.32, 15.562], [4.232, 3.232, 16.779], [1.315, 0.413, 18.212], [7.735, 6.436, 13.839], [3.761, 6.669, 15.96], [6.748, 3.613, 13.112], [6.686, 3.799, 15.595], [8.467, 8.45, 15.313], [6.664, 1.805, 17.133]]}, "structure_after_r2SCAN": {"cell_angstrom": [10.5, 10.5, 29.0], "elements": "O O Si O O O O O O Si Si Si Si O O Si O Si O O O Si Si O O Si O O Si O O O O Si O Si Si O O Si O O O O O O O O Si O O O Si O O O O Si Si Si Si O Si Si O O O O O Si O O Hf O O Hf O Hf Hf O O O Hf Hf O O Hf O Hf O Hf O O O Hf O Hf O O O O O Hf O O O O O O O O O O O O O O O O Hf O O Hf Hf O O O Hf O O Hf Hf O O O Hf O O Hf Hf O Hf Hf Hf O O La O Pr O O Pr O La La Pr O O O O Pr O O La", "tags": "11001001010010001110111011101010100111100110100101100101011000010011101021212121212121112222221211111221222211121111211111121122221122221221212211111111111111111111", "positions_angstrom": [[2.723, 10.55, 13.117], [4.303, 8.503, 9.647], [0.344, 5.976, 5.975], [9.718, 9.804, 5.163], [1.426, 8.702, 14.333], [4.152, 6.838, 7.662], [7.251, 0.693, 5.048], [6.576, 4.514, 10.961], [0.529, 8.757, 7.282], [9.977, 8.778, 11.14], [0.458, 9.596, 8.654], [3.5, 6.407, 6.235], [2.92, 4.01, 13.653], [6.832, 5.11, 6.525], [0.654, 3.058, 7.706], [5.507, 4.121, 6.393], [6.888, 10.455, 9.535], [8.985, 6.732, 12.667], [3.917, 4.106, 10.036], [6.113, 8.684, 7.667], [2.934, 2.123, 8.607], [4.319, 2.85, 9.097], [7.37, 5.747, 10.392], [4.323, 5.068, 5.778], [8.75, 5.818, 11.318], [1.88, 7.724, 10.473], [1.572, 4.328, 14.478], [5.189, 3.599, 7.901], [1.289, 2.065, 8.806], [5.562, 2.706, 5.521], [5.605, 9.946, 11.755], [8.28, 10.356, 7.251], [0.73, 1.388, 14.442], [6.818, 10.139, 7.934], [4.544, 0.043, 5.131], [1.774, 9.288, 12.888], [8.129, 6.913, 15.275], [4.378, 4.605, 13.972], [9.679, 9.41, 9.682], [5.759, 1.071, 5.685], [3.595, 9.379, 7.282], [2.458, 6.27, 10.092], [5.106, 1.761, 10.046], [9.48, 6.137, 6.904], [0.324, 7.416, 10.822], [8.721, 3.647, 7.255], [3.735, 7.748, 5.273], [1.752, 8.968, 9.452], [0.486, 8.895, 5.648], [0.428, 9.726, 12.054], [7.909, 5.609, 8.886], [1.92, 6.02, 6.452], [4.563, 8.34, 8.086], [2.914, 0.719, 15.69], [1.916, 9.595, 5.203], [0.834, 2.53, 10.264], [0.292, 7.362, 5.078], [3.439, 5.284, 10.974], [2.318, 1.178, 14.244], [8.717, 0.44, 5.78], [3.476, 9.358, 5.653], [0.119, 4.393, 5.496], [10.071, 3.192, 6.49], [6.133, 0.72, 10.788], [9.642, 1.796, 5.778], [0.574, 0.648, 8.278], [4.474, 6.231, 11.73], [2.627, 8.278, 11.856], [7.006, 1.474, 11.927], [8.234, 5.179, 7.392], [8.76, 8.317, 12.12], [5.866, 0.78, 7.281], [6.683, 5.977, 22.14], [8.714, 2.995, 17.674], [4.934, 7.09, 21.849], [6.65, 6.862, 18.242], [6.682, 4.604, 23.612], [4.805, 4.403, 19.552], [1.435, 3.313, 23.24], [5.588, 8.55, 18.257], [3.185, 4.604, 23.611], [6.746, 0.16, 19.892], [8.434, 8.563, 23.236], [2.965, 2.028, 17.388], [1.436, 9.818, 21.653], [8.225, 8.155, 18.404], [8.304, 4.195, 19.472], [10.287, 5.864, 20.038], [3.183, 5.977, 22.138], [3.183, 9.854, 23.612], [10.184, 0.73, 22.136], [10.184, 4.606, 23.613], [3.184, 2.163, 23.667], [6.684, 7.413, 23.665], [1.569, 9.739, 19.503], [1.435, 4.568, 21.656], [10.027, 6.973, 18.321], [10.185, 0.579, 20.046], [6.502, 3.27, 19.243], [5.83, 10.316, 15.401], [8.359, 1.309, 15.122], [8.432, 4.568, 21.657], [8.434, 3.313, 23.24], [9.363, 6.006, 15.798], [10.184, 2.165, 23.664], [3.183, 7.413, 23.662], [4.934, 1.842, 21.85], [10.184, 7.416, 23.664], [8.38, 5.654, 18.191], [3.123, 0.521, 20.102], [10.265, 3.338, 19.734], [8.432, 9.818, 21.652], [3.128, 8.891, 18.683], [8.905, 0.355, 17.805], [5.14, 5.468, 17.887], [10.407, 8.558, 19.571], [8.433, 7.093, 21.848], [4.599, 0.778, 17.885], [6.567, 5.818, 20.023], [5.136, 8.037, 11.279], [3.168, 5.665, 20.043], [3.1, 3.284, 19.066], [10.255, 1.865, 18.41], [6.683, 0.727, 22.139], [1.032, 2.834, 17.149], [0.469, 8.159, 16.925], [10.183, 9.856, 23.606], [1.435, 8.563, 23.236], [4.933, 9.815, 21.655], [1.435, 1.845, 21.849], [8.6, 9.783, 19.496], [1.472, 4.652, 19.466], [4.935, 4.566, 21.654], [6.685, 2.163, 23.666], [6.684, 9.854, 23.611], [4.934, 8.561, 23.238], [3.122, 2.419, 13.576], [8.434, 1.844, 21.848], [3.183, 0.728, 22.14], [5.055, 5.065, 15.878], [1.433, 7.093, 21.847], [4.802, 10.018, 19.459], [10.183, 5.978, 22.14], [4.935, 3.312, 23.238], [10.406, 6.33, 13.223], [1.063, 5.665, 17.802], [10.305, 10.03, 15.887], [6.714, 7.229, 10.545], [7.32, 10.247, 13.826], [6.728, 6.691, 16.116], [9.043, 3.593, 13.193], [4.14, 9.064, 16.378], [2.508, 4.577, 12.131], [0.095, 4.117, 11.739], [1.365, 6.553, 15.424], [9.752, 3.408, 15.399], [4.164, 3.321, 16.505], [1.301, 0.471, 17.934], [7.73, 6.453, 13.692], [3.793, 6.764, 15.703], [6.758, 3.571, 13.031], [6.681, 3.86, 15.418], [8.508, 8.499, 15.09], [6.695, 1.803, 16.875]]}, "notes_on_the_results": {"known_limit": "Where our DFT code holds a lanthanide's 4f shell in the core, it uses pslibrary's PAW files with an added f projector. That projector was set by agreement with VASP, so a repeat in VASP isn't wholly independent. "}, "run_times": ["melt and quench of 2 cells with the learned potential PET-MAD, 64 runs (164 atoms): 2,612 to 6,873 s each on 4 vCPUs (AMD EPYC, Intel Xeon).", "r²SCAN relaxation in our DFT code, 126 runs (164 atoms): 172 to 1,145 s each on 16 vCPUs (AMD EPYC, Intel Xeon).", "HSE06 single point in our DFT code, 4 runs (164 atoms): 485 to 807 s each on 16 vCPUs (AMD EPYC, Intel Xeon)."]}